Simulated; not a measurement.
{"formula": "Y3Pd4Ga2", "space_group": "C2/m", "property": "optical response and colour of a metal", "method": {"name": "r²SCAN", "program": "dft", "known_error": "In our tests on 21 metals, its reflectance near 633 nm missed the measured one by 4 percentage points in the median, but by 19 to 28 in copper, TiN and AuAl₂, and in an earlier test by 38 in VN."}, "notes": ["The spectrum is that of independent particles, without local fields or spin–orbit coupling. The free electrons' damping isn't calculated, but taken as 0.1 eV. The transitions between bands are smeared by 0.1 eV, and their lifetimes, which would smooth peaks and dips, are left out.", "A reflectance is a flat surface's at normal incidence, and the colour is that of its mirror reflection in daylight. They and ε are means over polarisations. The film is free-standing and has that mean ε, and the sunlight is AM1.5G. The sphere is far smaller than the wavelength, and a value for a range is a mean over photon energy.", "The lowest plasmon is taken as the first energy at which ε₁ rises through zero with an ε₂ under 2, or under 5 if that zero is sharp. The strongest peak of energy loss can lie far higher. Over 8 eV ε₁ often grazes zero, so the plasmon can be many eV wide, and another zero could have counted. Its energy hasn't been tested against measurement."], "values": {"unscreened_plasma_energy_of_free_electrons_eV": 3.8, "least_unscreened_plasma_energy_over_polarisations_eV": 2.51, "polarisation_of_plasmon_and_onset": "in the direction in which the crystal conducts best", "lowest_plasmon_eV": 12.41, "interband_onset_eV": null, "reflectance_percent": {"450 nm": 44, "550 nm": 54, "633 nm": 62, "650 nm": 63}, "permittivity_at_633_nm": {"ε1": -7.9, "ε2": 13}, "interband_ε2": {"0.5 eV": 84, "0.75 eV": 61, "1 eV": 40, "1.25 eV": 28, "1.5 eV": 22, "2 eV": 12, "3 eV": 9.2, "5 eV": 6.2}, "plasmonic_quality_−ε1/ε2_at_633_nm": 0.62, "colour_CIELAB": {"L*": 78, "a*": 5, "b*": 11, "C*": 12}, "sunlight_absorbed_by_an_opaque_piece_percent": 37, "daylight_through_a_10_nm_film_percent": 39, "width_of_hyperbolic_range_eV": 0.0, "absorption_of_a_small_sphere_in_water_um2_per_um3": {"400 to 700 nm": 25, "700 to 1350 nm": 4.8}, "mean_interband_ε2_from_800_to_2500_nm": 44}, "structure": {"cell": {"a": 10.512, "b": 4.353, "c": 8.602, "beta": 114.32}, "sites": [["Y", "2a", 0, 0, 0], ["Y", "4i", 0.3604, 0, 0.3075], ["Pd", "4i", 0.0885, 0, 0.4131], ["Pd", "4i", 0.2808, 0, 0.9272], ["Ga", "4i", 0.3422, 0, 0.6738]], "relaxed_in": "r²SCAN", "starting_structure": "a calculated one from the Alexandria database"}, "ground_state": {"method": "r²SCAN", "program": "dft", "energy_above_hull_meV_per_atom": 43, "magnetic_order": "none"}, "notes_on_the_results": {"notes": ["The free electrons' plasma energy is 3.80 eV (4.8 along b, 3.8 along c and 2.5 perpendicular to the bc plane). The plasmon is given for light polarised in the direction in which the crystal conducts best. That polarisation's ε₁ first rises through zero at 3.09 eV, but with an ε₂ of 7.8 that is too damped to count as a plasmon. The lowest zero that is sharp, or has little loss, is the plasmon at 12.41 eV.", "For light polarised in the direction in which the crystal conducts best, the ε₂ of the transitions between bands is already over 1 at 0.3 eV, the lowest energy that is looked at, so no onset is given. A clear window, in which it stays under 1 just above the plasmon, is looked for only where the plasmon lies under 5 eV.", "At 633 nm, depending on the polarisation, the reflectance runs from 60 to 64%, a contrast of 4 points.", "The absorption of a small sphere of it in water has no strong, clear peak between 0.5 and 5 eV, but rises to 79 μm² per μm³ by 5 eV. The sphere's plasmon needs ε₁ near −3.5 and a small ε₂.", "From 2.45 eV to 3.82 eV, ε₁ is negative for one polarisation and positive for another, and that is the widest of several such stretches. But to count as hyperbolic it has to be larger in size than ε₂ in both, and no such range is 0.05 eV wide. Within that stretch it comes nearest at 3.54 eV, where ε is −1.1 + 9.2i nearly perpendicular to the bc plane and 1.3 + 10i along b."]}, "run_times": {"this_property": ["r²SCAN single point with independent-particle optics (9 atoms, 384 k-points, 96-point k-mesh for the optics, 154 bands, k·p interpolation between the k-points): 37 s on 16 vCPUs (AMD EPYC)."]}}